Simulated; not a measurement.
{"formula": "Co2VGa", "space_group": "Fm-3m", "property": "relaxed structure and ground state", "method": {"name": "r²SCAN+D4", "program": "dft", "in_general": "The crystal is relaxed with density functional theory in a plane-wave PAW code, using r²SCAN+D4, with spin. That is r²SCAN, a meta-GGA functional, with the D4 correction for dispersion forces. DFT starts from a learned potential's guess (PET-MAD or PET-OMat) where that lies near the starting structure, and from the starting structure too where the guess goes far. A few collinear magnetic orders are tried wherever a moment survives, and the relaxation keeps the starting symmetry unless such an order lowers it. All this is at 0 K, for perfectly ordered crystals, without zero-point energy, spin–orbit coupling or a Hubbard U. D4 adds an attraction between pairs of atoms, whose strength goes by their elements, their numbers of neighbours and their estimated charges, and a term for triples. For many elements the pairs' strength can change abruptly with the number of neighbours, which put steps of up to 40 meV per atom in the energies of their measured crystals as we scaled the cells. Such steps turned up with Be, Na, Mg, K, Ca, Cr, Mn, Fe, Co, Ni, Rb, Sr, Tc, Ru, Pd, In, Sn, Cs, Ba, Eu, Re, Os, Tl and Pb, though seldom with some of them. Smaller ones, of up to about 7 meV per atom, also turned up with some of the other elements, most often Mo and W.", "caveats": ["r²SCAN puts the magnetic metals Cr, Fe and Co too low in energy beside many of their compounds, so one that has been made can seem unstable, most of all where that element is among its competing phases. In our tests, the formation energies of CoSb, Co₂P, Zr₂Co, HfCo₂, FeGe, FeSi and Cr₃Si lay about 0.1 to 0.2 eV per atom above measured ones, but those of Pt's alloys with Cr or Fe (CrPt₃, FePt, FePt₃ and Fe₃Pt) lay about as far below."]}, "notes": ["r²SCAN puts the magnetic metals Cr, Fe and Co too low in energy beside many of their compounds, so one that has been made can seem unstable, most of all where that element is among its competing phases. In our tests, the formation energies of CoSb, Co₂P, Zr₂Co, HfCo₂, FeGe, FeSi and Cr₃Si lay about 0.1 to 0.2 eV per atom above measured ones, but those of Pt's alloys with Cr or Fe (CrPt₃, FePt, FePt₃ and Fe₃Pt) lay about as far below.", "The dispersion term of r²SCAN+D4 can change abruptly with an atom's number of neighbours. As we scaled measured crystals' cells, this put steps of up to 9 meV per atom in the energies of some with Co. We didn't check this crystal or its elements' references for such a step. One could make its cell and energy wrong."], "structure": {"cell": {"a": 5.702}, "sites": [["Co", "8c", 0.25, 0.25, 0.25], ["V", "4a", 0, 0, 0], ["Ga", "4b", 0.5, 0.5, 0.5]], "relaxed_in": "r²SCAN+D4", "starting_structure": "a measured one from the Crystallography Open Database", "before_relaxation": {"space_group": "Fm-3m", "cell": {"a": 5.782}, "sites": [["Co", "8c", 0.25, 0.25, 0.25], ["V", "4a", 0, 0, 0], ["Ga", "4b", 0.5, 0.5, 0.5]]}}, "values": {"volume_Å3_per_atom": 11.59, "density_g_per_cm3": 8.55, "formation_energy_eV_per_atom": -0.335, "band_gap_eV": 0.0, "magnetic_order": "ferromagnetic", "net_spin_moment_μB_per_formula_unit": 2.0, "largest_atomic_spin_moment_μB": 1.11}, "measured": ["Measured at an unlisted temperature: a = 5.782 Å (Dopovidi Akademii Nauk Ukrains'koi RSR, page 1329, 1962; COD 1524871). The relaxed volume is 4.1% smaller."], "notes_on_the_results": {"notes": ["Relaxed Co₂VGa: space group Fm-3m, 4 atoms in the primitive cell, 11.59 Å³ per atom, 8.55 g/cm³", "Neighbours: Co has 4 V at 2.47 Å, 4 Ga at 2.47 Å and 6 Co at 2.85 Å. V has 8 Co at 2.47 Å and 6 Ga at 2.85 Å. Ga has 8 Co at 2.47 Å and 6 V at 2.85 Å.", "Formation energy: −0.335 eV per atom, from ferromagnetic fcc Co (space group Fm-3m; r²SCAN+D4 puts this form 26 meV per atom lower than hcp Co), bcc V (space group Im-3m) and α-Ga (space group Cmce).", "Magnetism: ferromagnetic, with a net moment of 2.00 μB per formula unit (μ₀M = 0.503 T). The moments within atomic spheres, whose radii are about 0.4 of each atom's shortest bond and so grow with it, are Co 1.11 μB.", "This is the lowest state found from eight collinear starts. On the structure relaxed from parallel spins, rougher runs with fewer k-points give the states these energies in meV per Co, by the share of Co–Co pairs that are opposed: parallel, 0; 1/6 at 2.85 Å, +45; 1/3 at 2.85 Å, +108; half at 2.85 Å, +113; all at 2.85 Å, +288. With each relaxed and with the full k-points, the best other state of short period lies 96 meV per Co higher. An order that turns over less often, as with two layers up and two down, or unevenly, as with one spin in four, lies closer to parallel spins, at +40 meV per Co with the full k-points, but isn't counted as the best other state. The list leaves out further states, from +128 up.", "Band gap (r²SCAN+D4): none, so it is a metal. Its electrons could fill whole bands, but these overlap the next by at least 0.85 eV. The density of states at the Fermi level, averaged over about 0.1 eV, is 0.28 per eV per atom. Its spin polarisation is 100%, in favour of the majority spin. It is a half-metal: the minority spin has a gap of 0.42 eV, with the Fermi level 0.17 eV above the gap's lower edge."]}, "run_times": {"this_calculation": ["r²SCAN+D4 single point, 11 runs: from 4 s (4 atoms, 9×9×9 k-mesh, light settings) to 71 s (8 atoms, 864 k-points, spin-polarised) on 4 vCPUs (Intel Xeon), summing to 3.8 min.", "r²SCAN+D4 single point (16 atoms, 432 k-points, spin-polarised): 31 s on 16 vCPUs (Intel Xeon).", "r²SCAN+D4 relaxation (4 atoms, 9×9×9 k-mesh, spin-polarised, 5 steps): 10 s on 4 vCPUs (Intel Xeon).", "r²SCAN+D4 relaxation, 6 runs (spin-polarised): from 9 s (4 atoms, 17×17×17 k-mesh, 4 steps) to 30 s (16 atoms, 432 k-points, 5 steps) on 16 vCPUs, summing to 95 s.", "r²SCAN+D4 single point (4 atoms, 9×9×9 k-mesh, spin-polarised, light settings): 7 s on 4 vCPUs (Intel Xeon).", "r²SCAN+D4 single point with band energies, 2 runs (4 atoms, 17×17×17 k-mesh, spin-polarised): 14 s (bands at 5 k-points) and 16 s (bands at 145 k-points) on 4 vCPUs (Intel Xeon).", "Together these used 52 vCPU-minutes."]}}